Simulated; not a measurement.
{"formula": "Co4RhPt", "space_group": "Cmcm", "property": "magnetic ground state among collinear orders", "method": {"name": "r²SCAN", "program": "dft", "known_error": "On metals of V to Ni other than oxides and halides in our tests, it told rightly whether a magnet has a net moment or is an antiferromagnet in 82 of 96, made strong magnets' net moments 14% too large on average, and gave moments to 13 of 22 that have no magnetic order. Its competing phases and elements may have used any of our builds. Put on one zero, their energies agreed within 0.13 meV per atom in nine of ten, but about one magnetic run in fifty ended in another state."}, "notes": ["The moments are spins alone, and a site's is that within a sphere whose radius is about 0.4 of its atom's shortest bond.", "A label such as Co1 counts that element's sites, in the structure's order.", "The values with spin–orbit coupling rest on a further run, with no atom moved and the spins started along c. All the others leave it out.", "Moments that are too large can reverse the polarisation's sign, as they do in iron.", "r²SCAN puts the magnetic metals Cr, Fe and Co too low in energy beside many of their compounds, so one that has been made can seem unstable, most of all where that element is among its competing phases.", "In our tests r²SCAN made most magnetic metals' net moments too large, a few by over half. A weak moment can be several times too large, and even a large one may not be real.", "The magnetic orders were compared without spin–orbit coupling, which is strong on Rh, and can change which is lowest."], "caution": "Some of these results are doubtful; see the notes after them.", "structure": {"cell": {"a": 3.703, "b": 11.102, "c": 7.236}, "sites": [["Co", "4a", 0, 0, 0], ["Co", "4c", 0, 0.4989, 0.25], ["Co", "8f", 0, 0.3395, 0.0018], ["Rh", "4c", 0, 0.8392, 0.25], ["Pt", "4c", 0, 0.1624, 0.25]], "relaxed_in": "r²SCAN", "starting_structure": "a calculated one from the Alexandria database"}, "values": {"magnetic_order": "ferromagnetic", "kind_of_order_is_decided_in_this_method": true, "net_moment_μB_per_formula_unit": 9.4, "magnetisation_T": 1.47, "site_moments_μB": {"Co1": 2.14, "Co2": 2.11, "Co3": 2.17, "Rh": 0.87, "Pt": 0.41}, "spin_polarisation_at_fermi_level_percent": -60, "with_spin_orbit": {"sizes_of_spin_moments_μB": {"Co": 2.15, "Rh": 0.87, "Pt": 0.41}, "net_spin_moment_μB_per_formula_unit": 9.4}, "without_it_on_the_same_k_points": {"sizes_of_spin_moments_μB": {"Co": 2.15, "Rh": 0.89, "Pt": 0.42}, "net_spin_moment_μB_per_formula_unit": 9.44}, "list_of_orders": [{"order": "parallel spins", "energy_meV_per_magnetic_atom": 0}, {"order": "spins opposed in none of the Co2–Co3 pairs at 2.52 Å, none of the Co1–Rh pairs at 2.54 Å, none of the Co2–Co3 pairs at 2.56 Å and all of the Co3–Rh pairs at 2.69 Å (0.6 μB on Rh)", "energy_meV_per_magnetic_atom": 91}, {"order": "spins opposed in half of the Co2–Co3 pairs at 2.52 Å and half at 2.56 Å (no moment on Rh)", "energy_meV_per_magnetic_atom": 182}, {"order": "spins opposed in all of the Co2–Co3 pairs at 2.52 Å and none at 2.56 Å (0.1 μB on Rh)", "energy_meV_per_magnetic_atom": 214}]}, "ground_state": {"method": "r²SCAN", "program": "dft", "energy_above_hull_meV_per_atom": 41}, "notes_on_the_results": {"notes": ["By their coarse meshes of k-points, the list's energies can be several meV off.", "The polarisation is averaged over about 0.1 eV, and is negative since it favours the minority spin.", "This is the lowest state found from 30 collinear starts. The list's distances and energies, per Co, are from rougher runs with fewer k-points, on the structure relaxed from parallel spins. With the two compared states relaxed and with the full k-points, the best other state lies 83 meV per Co higher. The list leaves out further states, from +191 up."]}}